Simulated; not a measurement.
{"formula": "Ni2Cu2Zn", "space_group": "C2/m", "property": "electric field gradients and quadrupole couplings", "method": {"name": "r²SCAN", "program": "our DFT code", "known_error": "In our tests on 74 crystals, 83 quadrupole couplings of various elements lay typically 10% from the measured ones, and within 25% four times in five, though small ones can be far off."}, "notes": ["The gradients are for atoms at rest. Vzz is the tensor's principal value of largest size. A coupling is the size of eQVzz/h, for the isotope's tabulated quadrupole moment Q (Stone, IAEA, INDC(NDS)-0833, 2021).", "The gradient at Ni is less sure than the known error says. In our repeats of gradients over 0.3 × 10²¹ V/m² that passed our other checks, our DFT code's and VASP's sizes differed by over a quarter at 17 of 48 sites of Ni and 12 of 44 of Ir, against 4% of all others."], "caution": "Some of these results are doubtful; see the notes after them.", "values": {"sites": {"Ni": {"Vzz_1e21_V_per_m2": -1.41, "asymmetry": 0.86, "isotope": "61Ni", "quadrupole_coupling_size_MHz": 5.52, "highest_NQR_line_MHz": 3.08}, "Cu": {"Vzz_1e21_V_per_m2": 0.94, "asymmetry": 0.84, "Vzz_axis": "at 65° to its shortest bond (to Cu)", "isotope": "63Cu", "quadrupole_coupling_size_MHz": 5.0, "highest_NQR_line_MHz": 2.78}, "Zn": {"Vzz_1e21_V_per_m2": 1.43, "asymmetry": 0.78, "isotope": "67Zn", "quadrupole_coupling_size_MHz": 4.22, "highest_NQR_line_MHz": 1.16}}}, "structure": {"cell": {"a": 7.924, "b": 3.589, "c": 5.596, "beta": 134.96}, "sites": [["Ni", "4i", 0.4001, 0, 0.2015], ["Cu", "4i", 0.1975, 0, 0.6008], ["Zn", "2a", 0, 0, 0]], "relaxed_in": "r²SCAN", "starting_structure": "a calculated one from the Alexandria database"}, "ground_state": {"method": "r²SCAN", "program": "our DFT code", "energy_above_hull_meV_per_atom": 44, "magnetic_order": "none"}, "notes_on_the_results": {"notes": ["By Löwdin's projections, Cu's d orbitals hold 9.78 electrons, and dxy + dx²−y² − (dxz + dyz)/2 − dz² is +0.01, with z along the axis of Vzz. These counts move charge from anions to cations, so they compare only between sites with like neighbours, and to about 0.03 electron. A positive imbalance makes Vzz more positive, but uneven p orbitals, which aren't counted, often outweigh it.", "At Ni and Zn, a coarser mesh of k-points may change the gradient by up to a quarter, or by 0.04 × 10²¹ V/m² where it is small.", "Where the asymmetry is near 1, Vzz's sign and axis say little."]}, "run_times": {"this_property": ["Our DFT code, r²SCAN single point with electric field gradients, 2 runs (5 atoms): 18 s (3,072 k-points) and 39 s (8,112 k-points) on 16 vCPUs (AMD EPYC).", "Our DFT code, r²SCAN single point (5 atoms, 1,792 k-points): 42 s on 4 vCPUs (AMD EPYC).", "Together these used 18 vCPU-minutes."]}}